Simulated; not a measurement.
{"formula": "CaCoP2O7", "space_group": "P-1", "property": "dielectric response", "method": {"name": "r²SCAN+U (U = 2.3 eV on Co) finite displacements for the vibrations and the Born charges, by forces and Berry phases, and HSE06 perturbation theory for the electronic permittivity, at 0 K, in its magnetic order", "program": "dft", "known_error": "In our tests of this method on magnetic insulators in which HSE06 gave a value, most of them with a U, the electronic permittivity was typically 5% from the measured one (12 crystals, whose mean errors reached 10%), and the static one typically 7% (15, many measured at room temperature, whose mean errors reached 21%)."}, "notes": ["Perturbation theory here doesn't take r²SCAN with spin, so the electronic permittivity is HSE06's, on the same structure.", "The indices and the reflectance, at normal incidence, hold well below the gap and above the vibrations, and the polarisability is by Clausius and Mossotti's relation. A single permittivity is a mean over directions, and the single index and the reflectance follow from the mean electronic permittivity. The principal indices are listed lowest first, and the birefringence is their spread.", "Tensors have x along a and y in the plane of a and b, and a Born tensor is that of the atom at its site's listed position, with a row for each direction of the field. An element's sites are numbered in the structure's order.", "The listed frequencies are harmonic, at Γ and transverse, with each degenerate set given once. Stability away from Γ wasn't calculated.", "The remaining notes are on the crystal's structure and ground state.", "In our tests on oxides, the gap in r²SCAN with a U missed measured ones by 0.5 eV on average, and was about as often too wide as too narrow.", "r²SCAN+U can choose the wrong magnetic order, or give one to a crystal that really has none."], "caution": "The crystal's structure or ground state is in some doubt; see the notes after the results.", "structure": {"cell": {"a": 6.563, "b": 6.543, "c": 6.462, "alpha": 96.83, "beta": 87.56, "gamma": 114.02}, "sites": [["Ca", "2i", 0.1918, 0.2366, 0.3696], ["Co", "2i", 0.2249, 0.6, 0.8506], ["P", "2i", 0.2544, 0.7333, 0.3585], ["P", "2i", 0.3251, 0.1382, 0.8729], ["O", "2i", 0.1325, 0.5525, 0.1779], ["O", "2i", 0.1382, 0.882, 0.4385], ["O", "2i", 0.1509, 0.8992, 0.8788], ["O", "2i", 0.2565, 0.2929, 0.7642], ["O", "2i", 0.3028, 0.6132, 0.5267], ["O", "2i", 0.4329, 0.2487, 0.0856], ["O", "2i", 0.482, 0.8992, 0.2699]], "relaxed_in": "r²SCAN+U (U = 2.3 eV on Co)", "starting_structure": "a calculated one from the Materials Project"}, "values": {"static_permittivity": 8.73, "electronic_permittivity": 2.85, "ionic_permittivity": 5.88, "refractive_index": 1.69, "principal_refractive_indices": [1.682, 1.687, 1.699], "birefringence": 0.017, "reflectance_below_the_gap": 0.066, "electronic_polarisability_Å3_per_formula_unit": 11.5, "static_permittivity_tensor": [[9.58, 0.39, 2.03], [0.39, 8.01, -0.15], [2.03, -0.15, 8.62]], "electronic_permittivity_tensor": [[2.83, -0.01, 0], [-0.01, 2.89, 0], [0, 0, 2.85]], "born_charges_e": [{"site": "Ca", "mean": 2.52, "tensor": [[2.49, -0.11, -0.07], [-0.08, 2.56, 0], [-0.18, -0.05, 2.51]]}, {"site": "Co", "mean": 2.39, "tensor": [[2.38, -0.01, 0.01], [-0.02, 2.48, 0.02], [0.16, -0.03, 2.31]]}, {"site": "P1", "mean": 3.57, "tensor": [[3.51, 0.31, -0.04], [-0.24, 3.49, 0.15], [-0.05, -0.13, 3.71]]}, {"site": "P2", "mean": 3.59, "tensor": [[3.51, -0.18, 0.11], [0.31, 3.69, -0.29], [-0.03, 0.19, 3.56]]}, {"site": "O1", "mean": -1.76, "tensor": [[-1.54, -0.41, -0.26], [-0.31, -1.64, -0.31], [-0.22, -0.33, -2.09]]}, {"site": "O2", "mean": -1.7, "tensor": [[-1.93, 0.47, 0.33], [0.51, -1.79, -0.16], [0.39, -0.15, -1.39]]}, {"site": "O3", "mean": -1.68, "tensor": [[-1.43, -0.19, -0.07], [-0.17, -2.46, -0.07], [-0.09, -0.05, -1.17]]}, {"site": "O4", "mean": -1.69, "tensor": [[-1.65, 0.73, -0.39], [0.58, -1.92, 0.27], [-0.21, 0.16, -1.48]]}, {"site": "O5", "mean": -1.72, "tensor": [[-1.3, 0.21, -0.27], [0.28, -1.67, 0.32], [-0.3, 0.45, -2.19]]}, {"site": "O6", "mean": -1.71, "tensor": [[-1.65, -0.24, -0.21], [-0.32, -1.31, -0.22], [-0.33, -0.38, -2.16]]}, {"site": "O7", "mean": -1.81, "tensor": [[-2.4, -0.57, 0.87], [-0.53, -1.43, 0.29], [0.87, 0.32, -1.61]]}], "infrared_active_frequencies_cm-1": [111, 124, 168, 175, 193, 204, 211, 236, 246, 265, 268, 309, 358, 368, 414, 438, 488, 534, 538, 541, 556, 609, 736, 931, 997, 1035, 1052, 1106, 1131, 1168], "permittivity_that_each_adds": [0.57, 1.11, 0.21, 0.5, 0.59, 0.23, 0.07, 0.55, 0.35, 0.08, 0.07, 0.31, 0.02, 0.02, 0.05, 0.02, 0.07, 0.26, 0.08, 0.04, 0.07, 0.01, 0.03, 0.11, 0.08, 0.08, 0.1, 0.06, 0.12, 0.03], "other_optical_frequencies_cm-1": [76, 107, 121, 135, 146, 167, 178, 184, 206, 209, 240, 249, 259, 280, 316, 353, 377, 402, 425, 483, 516, 541, 561, 582, 614, 754, 933, 1025, 1035, 1054, 1082, 1133, 1184], "highest_polar_longitudinal_frequency_cm-1": 1242}, "ground_state": {"method": "r²SCAN+U", "program": "dft", "energy_above_hull_meV_per_atom": 5, "magnetic_order": "antiferromagnetic"}, "notes_on_the_results": {"notes": ["Of the 5.88 that the ions add to the mean permittivity, 1.11 comes from the vibration at 124 cm⁻¹ (kinetic energy 66% Ca, 17% O and 11% Co), 0.59 from that at 193 cm⁻¹ (53% O and 37% Co) and 0.57 from that at 111 cm⁻¹ (43% Ca, 31% O and 19% Co). The polar vibrations' mean frequency, weighted by what each adds and taken over inverse squares, is 176 cm⁻¹.", "The lowest optical vibration's kinetic energy is 55% Ca and 35% O, and the highest one's 59% O and 41% P.", "The structure's symmetry forbids piezoelectricity.", "For comparison, the crystal was relaxed again and calculated wholly in PBEsol, with a U of 3.32 eV on Co. Its volume there is 0.2% smaller. That gives a mean electronic permittivity of 3.21 and a static one of 9.34, with the lowest vibration at 82 cm⁻¹. That relaxation, and any run in PBEsol with phonons or Berry phases, count in this record's times, but not in its values.", "The remaining notes are on the crystal's structure and ground state.", "The crystal's relaxation moved far from the starting structure.", "The crystal lies 5 meV per atom above another structure of this formula, one built by analogy with a form of CaCuP₂O₇, in space group P2_1/c."]}, "run_times": {"this_property": ["r²SCAN+U finite-difference Γ-point phonons with their ground state (44 atoms, 24 k-points, spin-polarised): 4.2 h on 16 vCPUs (AMD EPYC).", "r²SCAN+U single point with Berry-phase polarisation, 67 runs (44 atoms, 36 k-points, spin-polarised): 3.0 to 6.7 min each on 16 vCPUs, summing to 5.9 h.", "HSE06 single point (44 atoms, 8 k-points, spin-polarised): 16 min on 16 vCPUs (AMD EPYC).", "HSE06 DFPT permittivity and Born charges with their ground state (44 atoms, 8 k-points, spin-polarised): 46 min on 32 vCPUs (AMD EPYC).", "PBEsol+U single point, 3 runs (44 atoms, spin-polarised): from 13 s (24 k-points) to 49 s (96 k-points) on 16 vCPUs (AMD EPYC), summing to 83 s.", "PBEsol+U search for the lowest filling of the orbitals (44 atoms, 8 k-points, spin-polarised, light settings): 7.0 min on 4 vCPUs (AMD EPYC).", "PBEsol+U relaxation (44 atoms, 24 k-points, spin-polarised, 8 steps): 43 s on 16 vCPUs (AMD EPYC).", "PBEsol+U single point with band energies, 2 runs (44 atoms, 96 k-points, spin-polarised): 69 s (bands at 46 k-points) and 85 s (bands at 91 k-points) on 16 vCPUs (AMD EPYC).", "PBEsol+U DFPT Γ-point phonons, permittivity and Born charges with their ground state (44 atoms, 18 k-points, spin-polarised): 2.6 h on 16 vCPUs (AMD EPYC).", "Together these used 234 vCPU-hours."]}}